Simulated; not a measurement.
{"formula": "RbBF4", "space_group": "Pnma", "property": "electronic permittivity and Born charges", "method": {"name": "HSE06 perturbation theory, with the ions held, on the structure from r²SCAN", "program": "our DFT code", "known_error": "In our tests of HSE06 on 19 crystals without moments, the electronic permittivity was typically 2% from the measured one, and at worst 35% too low."}, "notes": ["The indices and the reflectance, at normal incidence, hold well below the gap and above the vibrations, and the polarisability is by Clausius and Mossotti's relation. A single permittivity is a mean over directions, and the single index and the reflectance follow from the mean electronic permittivity. The principal indices are listed lowest first, and the birefringence is their spread.", "Tensors have x along a and y in the plane of a and b, and a Born tensor is that of the atom at its site's listed position, with a row for each direction of the field. An element's sites are numbered in the structure's order.", "The structure's stability wasn't tested in HSE06.", "The remaining notes are on the crystal's structure and ground state.", "The gap of a halide in r²SCAN is typically 25 to 35% too narrow, by our tests."], "caution": "The crystal's structure or ground state is in some doubt; see the notes after the results.", "structure": {"cell": {"a": 9.089, "b": 5.514, "c": 7.246}, "sites": [["Rb", "4c", 0.1858, 0.25, 0.1601], ["B", "4c", 0.0617, 0.25, 0.6934], ["F", "4c", 0.173, 0.25, 0.5599], ["F", "4c", 0.4228, 0.25, 0.8882], ["F", "8d", 0.0772, 0.0428, 0.8057]], "relaxed_in": "r²SCAN", "starting_structure": "a calculated one from the Materials Project"}, "values": {"electronic_permittivity": 1.81, "refractive_index": 1.34, "principal_refractive_indices": [1.343, 1.343, 1.346], "birefringence": 0.003, "reflectance_below_the_gap": 0.022, "electronic_polarisability_Å3_per_formula_unit": 4.59, "electronic_permittivity_tensor": [[1.81, 0, 0], [0, 1.8, 0], [0, 0, 1.8]], "born_charges_e": [{"site": "Rb", "mean": 1.23, "tensor": [[1.26, 0, -0.03], [0, 1.2, 0], [-0.02, 0, 1.23]]}, {"site": "B", "mean": 2.27, "tensor": [[2.27, 0, 0.04], [0, 2.28, 0], [0, 0, 2.24]]}, {"site": "F1", "mean": -0.87, "tensor": [[-0.93, 0, 0.33], [0, -0.66, 0], [0.35, 0, -1.0]]}, {"site": "F2", "mean": -0.86, "tensor": [[-1.21, 0, 0.3], [0, -0.62, 0], [0.3, 0, -0.74]]}, {"site": "F3", "mean": -0.89, "tensor": [[-0.7, 0.04, -0.04], [0.04, -1.1, 0.29], [-0.03, 0.28, -0.86]]}]}, "measured": ["Measured: refractive index 1.333 (at 589 nm)."], "ground_state": {"method": "r²SCAN", "program": "our DFT code", "energy_above_hull_meV_per_atom": 0, "magnetic_order": "none"}, "notes_on_the_results": {"notes": ["The remaining notes are on the crystal's structure and ground state.", "Only estimates put some other structures of this formula higher, so one may still be lower. They rest partly on a stored DFT result in ABINIT's r²SCAN, shifted by a fit to the scale of our DFT code's r²SCAN, and partly on a structure that a learned potential relaxed, and DFT didn't."]}, "run_times": {"this_property": ["Our DFT code, HSE06 single point (24 atoms, 8 k-points): 12 s on 16 vCPUs (AMD EPYC).", "Our DFT code, HSE06 DFPT permittivity and Born charges with their ground state (24 atoms, 8 k-points, further k-points of its own for the field's response): 58 s on 16 vCPUs (AMD EPYC).", "Together these used 19 vCPU-minutes."]}}